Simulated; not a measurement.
{"formula": "V2RhPt9", "space_group": "P4/mmm", "property": "electric field gradients and quadrupole couplings", "method": {"name": "r²SCAN", "program": "dft", "known_error": "In our tests on 74 crystals, none a known magnet or with a U, 83 quadrupole couplings lay typically 10% from the measured ones, but small ones can be far off, and in four salts with nearly degenerate d orbitals Fe's Mössbauer splittings were mostly 1.6 to 3 times too large."}, "notes": ["Spin–orbit coupling is left out, which can move the gradients at and beside Pt. In our tests it moved some heavy elements' by next to nothing, and Bi's in Bi₂Se₃ by over half.", "The gradients are those of the magnetic state, whose order, uneven filling of the orbitals or slight distortion can give a site a gradient or an asymmetry that the structure's symmetry forbids.", "The remaining notes are on the crystal's structure and ground state.", "r²SCAN can give a metal moments that are too large, or that the real one lacks, and can choose the wrong order."], "caution": "Some of these results are doubtful; see the notes after them.", "structure": {"cell": {"a": 3.895, "c": 11.718}, "sites": [["V", "2g", 0, 0, 0.3291], ["Rh", "1a", 0, 0, 0], ["Pt", "1c", 0.5, 0.5, 0], ["Pt", "2e", 0, 0.5, 0.5], ["Pt", "2h", 0.5, 0.5, 0.3354], ["Pt", "4i", 0, 0.5, 0.1711]], "relaxed_in": "r²SCAN", "starting_structure": "a calculated one from the Alexandria database"}, "values": {"sites": null}, "ground_state": {"method": "r²SCAN", "program": "dft", "energy_above_hull_meV_per_atom": 32, "magnetic_order": "ferromagnetic", "kind_of_order_is_decided_in_this_method": false}, "notes_on_the_results": {"notes": ["The gradients are for atoms at rest. Vzz is the tensor's principal value of largest size, in 10²¹ V/m², and η its asymmetry. A site's number counts its element's sites in the structure's order. None is given as a value, since a gradient at Pt didn't settle.", "The gradient at Pt1 didn't settle, since its Vzz of about +1.78 changes by 0.58 on a coarser mesh of k-points.", "At Pt2, Vzz = −6.25 at right angles to c and η = 0.46.", "At Pt3, Vzz = −6.85 along c and η = 0.", "At Pt4, Vzz = −2.56 at right angles to c and η = 0.06. A coarser mesh of k-points changes it by 9%.", "By Löwdin's projections, Pt2's d orbitals hold 8.96 electrons, and dxy + dx²−y² − (dxz + dyz)/2 − dz² is +0.06, with z along the axis of Vzz; Pt3's d orbitals hold 8.93 electrons, and dxy + dx²−y² − (dxz + dyz)/2 − dz² is +0.04, with z along the axis of Vzz; Pt4's d orbitals hold 8.92 electrons, and dxy + dx²−y² − (dxz + dyz)/2 − dz² is +0.02, with z along the axis of Vzz. These counts move charge from anions to cations, so they compare only between sites with like neighbours, and to about 0.03 electron. A positive imbalance makes Vzz more positive, but uneven p orbitals, which aren't counted, often outweigh it.", "Vzz at other sites: V −1.53, Rh −1.08. Vzz at Rh is unsure, since it changes much with the k-points.", "At another element's site that isn't called unsure, a coarser mesh of k-points may change the gradient by up to a quarter, or by 0.04 × 10²¹ V/m² where it is small.", "The remaining notes are on the crystal's structure and ground state.", "The magnetic order is undecided, since the lowest states are too close to rank with confidence."]}, "run_times": {"this_property": ["r²SCAN single point with electric field gradients, 2 runs (12 atoms, spin-polarised, 800 eV cutoff): 2.0 min (1,024 k-points) and 2.4 min (486 k-points) on 16 vCPUs (Intel Xeon).", "r²SCAN single point (12 atoms, 588 k-points, spin-polarised): 45 s on 16 vCPUs (AMD EPYC).", "Together these used 83 vCPU-minutes."]}}